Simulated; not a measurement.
{"formula": "DyCo(CN)6", "space_group": "P6_3/mmc", "property": "lattice thermal conductivity", "of": {"temperature_K": 300}, "method": {"name": "the phonons' Boltzmann equation with three-phonon, four-phonon and isotope scattering, and wave-like tunnelling between branches, on forces from r²SCAN", "program": "Our DFT code, phono3py 4.13 and FourPhonon 1.3, with our own scripts for the force constants", "known_error": "In our tests near 300 K, some in PBEsol, crystals that were too anharmonic for this method or had imaginary modes came out at 0.3 to 4 times the measured value."}, "notes": ["Wavevectors q are in the reciprocal axes of the conventional cell.", "Our tests of these vibrations against measurement had no crystal with a partly filled 4f shell in the core.", "The remaining notes are on the crystal's structure and ground state.", "Dy is calculated as trivalent, with its 4f electrons held in the core, so their moment and levels are left out. Its PAW file is pslibrary's, regenerated with an added f projector that was set by agreement with VASP.", "The gap in r²SCAN is usually too narrow, but the 4f levels that are left out, above all Pr's and Tb's, can really lie inside a wide gap, and make the real one narrower still.", "r²SCAN puts the magnetic metals Cr, Fe and Co too low in energy beside many of their compounds, so this crystal's energy above the hull may be too high."], "caution": "Some of these results are doubtful; see the notes after them.", "structure": {"cell": {"a": 7.413, "c": 12.983}, "sites": [["Dy", "2c", "1/3", "2/3", 0.25], ["Co", "2a", 0, 0, 0], ["C", "12k", 0.1183, 0.2366, 0.0834], ["N", "12k", 0.191, 0.382, 0.1362]], "relaxed_in": "r²SCAN", "starting_structure": "a measured one from the Crystallography Open Database"}, "values": {"conductivity_W_per_m_K": null}, "ground_state": {"method": "r²SCAN", "program": "our DFT code", "energy_above_hull_meV_per_atom": 237, "magnetic_order_without_4f_moments": "none"}, "notes_on_the_results": {"notes": ["The conductivity isn't settled, since the calculation gives its phonons a mean width of 13.6% of their frequencies, which is too wide for the method, whose limit is 8%. That width may be the method's error, since the crystal has stiff bonds, with phonons up to 2261 cm⁻¹, and where such bonds swing, as in a molecular ion, this method can overstate four-phonon scattering. Without four-phonon scattering, whose calculated rates are unsure once they are so high, the mean width would be 2.7%. The fitted force constants give no imaginary phonon.", "The solution itself came to 1.32 W/(m K), as a mean over directions. That and the figures below may be far off, and count as no values. In our tests, crystals that were too anharmonic mostly came out at 0.4 to 0.9 times their measured conductivities, but CuI at 4 times. The force constants were fitted to the forces in 46 randomly displaced supercells, with Born charges found by perturbation theory in our DFT code with r²SCAN.", "By direction, the solution came to 1.06 W/(m K) in the plane of a and b, and 1.84 along c.", "The heat capacity is 1.29 MJ/(m³ K). In displacements as large as classical thermal motion's, the cubic forces are 14% of the harmonic ones. The strongest bonds set that figure, which says little of a loosely held atom. Over all the modes, most of which carry little heat, the phonons' widths are on average 13.6% of their frequencies, and would be 2.7% without four-phonon scattering. Four-phonon collisions make 55% of the scattering of those that carry the heat.", "Half of the heat is carried by phonons below 44 cm⁻¹, and nine tenths below 103, in a spectrum that reaches 2261 and whose widest gap runs from 600 to 2208. Half is carried by free paths of over 9.6 nm, in modes that hold 1.1% of the heat capacity. Half is carried by phonons that are faster than 3.5 km/s, and half by those that live longer than 2.9 ps. These medians follow whichever modes still carry the heat, so more scattering can raise them.", "By frequency, in steps of 20 cm⁻¹ from zero, the shares of the heat are 11, 31, 26, 16, 6, 3, 2 and 2%, with 5% above 160. By branch, counted from the lowest at each wavevector, the first 6 carry 31, 25, 6, 12, 5 and 4%, and the other 78 together 18%.", "These are the 8 modes with the largest shares of the heat on this mesh of 245 wavevectors, each with its number of equivalent wavevectors, its frequency, speed and lifetime, and their joint share: branch 1 at q = (1/7, 0, 1/5), ×12, 20 cm⁻¹, 3.5 km/s, 11 ps, 8.1%; branch 2 at q = (1/7, 0, 1/5), ×12, 28 cm⁻¹, 4.0 km/s, 6.1 ps, 5.6%; branch 1 at q = (1/7, 0, 2/5), ×12, 30 cm⁻¹, 4.2 km/s, 6.2 ps, 5.0%; branch 4 at q = (1/7, 0, 0), ×6, 41 cm⁻¹, 5.2 km/s, 3.4 ps, 3.5%; branch 2 at q = (1/7, 0, 0), ×6, 33 cm⁻¹, 4.1 km/s, 5.1 ps, 3.1%; branch 2 at q = (1/7, 1/7, 1/5), ×12, 40 cm⁻¹, 4.7 km/s, 3.0 ps, 3.1%; branch 4 at q = (1/7, 0, 2/5), ×12, 53 cm⁻¹, 5.0 km/s, 3.0 ps, 3.0%; branch 2 at q = (2/7, 1/7, 2/5), ×24, 51 cm⁻¹, 4.1 km/s, 2.1 ps, 2.9%. The modes nearest Γ also stand for the longer waves that the mesh misses, so their shares, and those of the lowest frequencies, depend on the mesh. The four-phonon rates are sampled at random, so the lifetime and share of a mode that is scattered mostly that way can be far off.", "It would be 108% higher without four-phonon scattering, the same with one isotope of each element, and the same by relaxation times, which treat every collision as resisting the flow. Tunnelling between modes gives 31% of it, or 0.41 W/(m K), which is left out of the shares of the heat above. Our own correction for the longest sound waves, which phono3py's mesh samples poorly, gives 9% of the conductivity. In grains of 100 nm, whose walls scatter every phonon, it is 1.19 W/(m K), or 90% as much. That includes 0.41 W/(m K) of tunnelling, which was calculated again with the walls' scattering added to the modes' widths. Of the heat in those grains, tunnelling aside, half is carried below 51 cm⁻¹ and nine tenths below 111, and the lowest three branches carry 58%. With tunnelling, the conductivity within such a grain is 0.96 W/(m K) along a, 0.96 along b and 1.65 along c. Tunnelling isn't calculated again for the mean values without four-phonon scattering and with one isotope of each element, but is held at 0.41 W/(m K).", "By the fitted force constants, the lowest optical mode at Γ is 33 cm⁻¹, moving the atoms mostly perpendicular to c, with 73% of its kinetic energy on N and 27% on C; and the lowest mode of the waves that double the cell, at M, is 34 cm⁻¹, moving the atoms mostly perpendicular to c, with 42% of its kinetic energy on Dy, 23% on N, 19% on C and 16% on Co. Under 40 cm⁻¹ the fit can be off by tens of cm⁻¹, and can hide a weak instability. A mode can be low because its atoms are heavy, so these shares needn't show which atom is held most loosely.", "At 300 K its phonons are strongly damped. Heat then also shifts their frequencies, which is left out, and can change the value by a third or more. The widths and the four-phonon share may be too high, and the conductivity too low, since the crystal has stiff bonds, with phonons up to 2261 cm⁻¹, and where such bonds swing, as in a molecular ion, this method can overstate four-phonon scattering. The 4f levels of Dy, which scatter phonons and hold heat in a real crystal, are left out.", "A separate calculation of its harmonic spectrum, by frozen waves, found no imaginary mode at its own wavevectors."]}, "run_times": {"this_property": ["Drawing of randomly displaced supercells: 2 s on 4 vCPUs (AMD EPYC).", "Our DFT code, r²SCAN single point, 48 runs: from 7 s (84 atoms, 2 k-points) to 41 s (140 atoms, 4 k-points) on 16 vCPUs (AMD EPYC), summing to 14 min.", "Our DFT code, r²SCAN single point, 2 runs (84 atoms, 1 k-point): 26 to 27 s each on 4 vCPUs (AMD EPYC).", "Our DFT code, r²SCAN DFPT permittivity and Born charges with their ground state (28 atoms, 18 k-points): 81 s on 16 vCPUs (AMD EPYC).", "phono3py and FourPhonon, phonon Boltzmann transport with three-phonon scattering and randomly sampled four-phonon processes, after a fit of force constants to given forces (28 atoms, 245 three-phonon q-points): 7.0 min on 16 vCPUs (AMD EPYC).", "Together these used 6.1 vCPU-hours."]}}